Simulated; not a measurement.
{"formula": "LiCa2CeTe4", "space_group": "P2/m", "property": "orbital make-up of the electronic states", "method": {"name": "r²SCAN+rVV10, with Löwdin's projections of the states", "program": "our DFT code", "known_error": "In our tests on 61 crystals, our DFT code and VASP agreed within 0.05 eV on a centre and 1 point on a share nine times in ten, but another choice of orbitals often changes a share by 10 to 60% of itself, and typically moves a centre by 0.1 eV, or by 0.3 for an early metal's d and 0.7 for a metal's p."}, "notes": ["Our DFT code projects the states on free atoms' orbitals, made orthogonal by Löwdin's method, and our own script averages over energy, so counts and shares are approximate.", "A shell's centre is the mean energy of the middle 80% of its filled states, over all its element's atoms, and its marks are the means around their 10% and 90% points. Its count includes its share of the bonds, so a formally empty shell has one too.", "Energies are from the valence-band top, and states are counted down to −12 eV, or −17 for Ce 5d, Te 5s and Te 5p. A shell may have gaps between its marks, so its centre is a mean and needn't be a level. Weight in a distant band can pull a mark far out, and the centre too.", "The shares of the highest filled and the lowest empty state are means over any states that are degenerate with them. Those within 0.3 eV can differ, since a flatter band nearby can outweigh that state.", "The rest of the states lies in shells that aren't named, such as most elements' outer s, or in no orbital, as between the atoms. Most metals' empty p shells aren't projected on, so their neighbours' counts and shares take in part of that weight.", "The empty d shell of Ca is projected on for the shares, and not for the counts.", "The d shells of Ca and Ce are wide enough to take in part of the neighbours' states, so their weight in the filled states can be too high.", "These states are calculated without spin–orbit coupling, which would split Ce 4f and Te 5p.", "The remaining notes are on the crystal's structure and ground state.", "r²SCAN leaves the 4f electron of trivalent Ce at the Fermi level, which can make an insulator a metal. A partly filled 4f shell has several states in r²SCAN, and a calculation can end in one that is up to 0.1 eV per atom above the lowest.", "Beside the open 4f shell of trivalent Ce, Eu or Yb, the gap in r²SCAN+rVV10 usually opens at the 4f levels, and was 4 to 8 times too narrow in our tests on five oxides.", "With spin–orbit coupling a gap in r²SCAN+rVV10 is usually too narrow, so it needn't be nearer the real one than the gap without.", "r²SCAN+rVV10 can choose the wrong magnetic order, or give one to a crystal that really has none."], "structure": {"cell": {"a": 7.678, "b": 4.503, "c": 7.734, "beta": 109}, "sites": [["Li", "1a", 0, 0, 0], ["Ca", "1f", 0, 0.5, 0.5], ["Ca", "1g", 0.5, 0, 0.5], ["Ce", "1e", 0.5, 0.5, 0], ["Te", "2m", 0.244, 0, 0.7522], ["Te", "2n", 0.2467, 0.5, 0.2472]], "relaxed_in": "r²SCAN+rVV10", "starting_structure": "a calculated one from the Alexandria database"}, "values": {"filled_shells": {"Ce 5d": {"electrons_per_atom": 1.8, "centre_eV": null, "lower_mark_eV": null, "upper_mark_eV": -1.6}, "Ce 4f": {"electrons_per_atom": 1.3, "centre_eV": -0.16, "lower_mark_eV": -1.6, "upper_mark_eV": 0.0}, "Te 5s": {"electrons_per_atom": 1.8, "centre_eV": -10.55, "lower_mark_eV": -11.0, "upper_mark_eV": -10.1}, "Te 5p": {"electrons_per_atom": 5.1, "centre_eV": -2.13, "lower_mark_eV": -3.3, "upper_mark_eV": -1.1}}, "shares_within_0.3_eV_of_the_valence_band_top_percent": {"Ce 4f": 99}, "shares_within_0.3_eV_of_the_conduction_band_bottom_percent": {"Ce 4f": 70, "Ce 5d": 18, "Ca 3d": 8, "Te 5p": 1, "the rest": 2}, "shares_of_the_highest_filled_state_percent": {"Ce 4f": 100}, "shares_of_the_lowest_empty_state_percent": {"Ce 5d": 62, "Ca 3d": 31, "Te 5p": 2, "the rest": 6}}, "ground_state": {"method": "r²SCAN+rVV10", "program": "our DFT code", "energy_above_hull_meV_per_atom": 28, "magnetic_order": "antiferromagnetic"}, "notes_on_the_results": {"notes": ["Part of Ce 5d lies far down, among the s bands, which pull its lower mark down to −9.5 eV, and can pull its centre too, which comes out at −3.14 eV, so neither is given as a value."]}, "run_times": {"this_property": ["Our DFT code, r²SCAN+rVV10 single point with density of states, 2 runs (16 atoms, 5×5×5 k-mesh, 9×9×9 k-mesh for the density of states, spin-polarised): 5.8 to 7.6 min each on 16 vCPUs (Intel Xeon).", "Of these, the runs added for the analysis of the shells (methods run: r²SCAN+rVV10) used 2.0 vCPU-hours.", "Of these, the runs added for the analysis of the band edges (methods run: r²SCAN+rVV10) used 93 vCPU-minutes.", "A calculation may also rest on runs that weren't added for it."]}}